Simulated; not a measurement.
{"material": "amorphous Y₀.₇Ti₀.₃O₁.₆₅ on GaN", "family": "amorphous insulators on GaN and silicon carbide", "design": {"channel": "GaN", "host": "Y", "guest": "Ti", "share": 0.3, "nitrogen": 0}, "what": "one periodic stack of amorphous Y₀.₇Ti₀.₃O₁.₆₅ and GaN(0001), with two interfaces", "formula": "Ga120Ti12Y28H18N120O75", "method": "Quenched from the melt with the learned potential PET-MAD, and partly relaxed in r²SCAN with the channel's inner planes held. The barriers use this stack's line-up, HSE06 edges for the channel, and dielectric-dependent PBE0 edges for the vibrating glass. The channel is two mirrored halves, whose backs are capped with hydrogen and face each other across a gap.", "check_against_measurements": {"summary": "Barriers for holes were compared with 18 photoemission values from three groups, mostly of simple oxides on GaN. A change of insulator within one group's values was 0.63 eV off, against 1.03 eV for predicting no change, but among the metal oxides alone it was hardly better than predicting no change. Barriers for electrons failed the same check (1.6 eV off, no better than no change), and oxynitrides, the interface's own dipole and the other properties are unchecked.", "properties": {"barrier for holes": {"bar": "missed, with an error in a change of 0.63 eV, where 0.5 was allowed and predicting no change gives 1.03", "least_change_taken_as_resolved": "0.65 eV"}}, "failed": {"barrier for electrons": "an error in a change of 1.63 eV, against a bar of 0.50 and 1.60 for predicting no change"}}, "known_limit": "Against 12 measured cases on GaN and SiC, ten of this method's conduction edges were within about 0.8 eV, as often high as low. MgO's was about 3 eV too low, and that of an oxide of Al and Ti 1.5 eV too high. So a change in the barrier for electrons between insulators was no better than predicting none.", "caveats": ["By our own rule, a cell is partly crystallised if its cations' strongest Bragg peak is over half a perfect crystal's. Glassy ones have 0.15 to 0.4 of it, and some lie between.", "The hybrid's gaps of these glasses can miss those of real films by about 2 eV either way. Silica's is 9.9 eV against a measured 8.9 (Afanas'ev and Stesmans, 2000), and MgO's barriers on GaN are 2.3 eV for holes and 0.1 for electrons, against a measured 1.2 and 2.8 (Supardan and colleagues, 2019)."], "quench_ps": 13.8, "partly_crystallised": false, "strongest_bragg_peak_of_the_cations": 0.224, "barriers_ev": {"electrons": 0.98, "holes": 1.39}, "r2scan_gap_at_one_k_point_ev": 2.416, "largest_force_left_ev_angstrom": 0.09, "structure_from_learned_potential": {"lattice_angstrom": [[9.567, 5.524, 0.0], [-9.567, 5.524, 0.0], [0.0, 0.0, 45.926]], "sites_fractional": [["Ga", 0.9962, 0.5036, 0.6124], ["Ga", 0.1727, 0.8348, 0.6123], ["Ga", 0.9951, 0.9998, 0.6098], ["Ga", 0.1683, 0.3364, 0.6108], ["Ga", 0.3368, 0.6674, 0.6082], ["Ga", 0.3282, 0.1666, 0.6104], ["Ga", 0.5031, 0.5058, 0.6092], ["Ga", 0.6656, 0.8419, 0.6122], ["Ga", 0.4969, 0.9986, 0.6106], ["Ga", 0.6547, 0.3272, 0.6113], ["Ga", 0.8325, 0.6711, 0.6121], ["Ga", 0.8377, 0.1745, 0.6113], ["N", 0.1662, 0.6667, 0.5974], ["N", 0.3323, 0.0013, 0.597], ["N", 0.163, 0.1677, 0.5968], ["N", 0.3337, 0.5002, 0.5959], ["N", 0.5002, 0.8363, 0.5957], ["N", 0.4938, 0.3333, 0.5961], ["N", 0.6708, 0.6765, 0.5971], ["N", 0.8317, 0.0058, 0.5964], ["N", 0.6649, 0.1664, 0.5977], ["N", 0.8257, 0.4985, 0.5986], ["N", 0.0038, 0.8328, 0.5982], ["N", 0.003, 0.3408, 0.5973], ["Ga", 0.1661, 0.6666, 0.5546], ["Ga", 0.333, 0.9998, 0.5544], ["Ga", 0.1663, 0.167, 0.5544], ["Ga", 0.3332, 0.4995, 0.5538], ["Ga", 0.5009, 0.8342, 0.5539], ["Ga", 0.4993, 0.3331, 0.5541], ["Ga", 0.6679, 0.6689, 0.5546], ["Ga", 0.8326, 0.0007, 0.5544], ["Ga", 0.6666, 0.1665, 0.5548], ["Ga", 0.8322, 0.4998, 0.5553], ["Ga", 0.0008, 0.833, 0.555], ["Ga", 0.0005, 0.3344, 0.5548], ["N", 0.0, 0.5, 0.5404], ["N", 0.1667, 0.8333, 0.5404], ["N", 0.0, 0.0, 0.5404], ["N", 0.1667, 0.3333, 0.5404], ["N", 0.3333, 0.6667, 0.5404], ["N", 0.3333, 0.1667, 0.5404], ["N", 0.5, 0.5, 0.5404], ["N", 0.6667, 0.8333, 0.5404], ["N", 0.5, 0.0, 0.5404], ["N", 0.6667, 0.3333, 0.5404], ["N", 0.8333, 0.6667, 0.5404], ["N", 0.8333, 0.1667, 0.5404], ["Ga", 0.0, 0.5, 0.4978], ["Ga", 0.1667, 0.8333, 0.4978], ["Ga", 0.0, 0.0, 0.4978], ["Ga", 0.1667, 0.3333, 0.4978], ["Ga", 0.3333, 0.6667, 0.4978], ["Ga", 0.3333, 0.1667, 0.4978], ["Ga", 0.5, 0.5, 0.4978], ["Ga", 0.6667, 0.8333, 0.4978], ["Ga", 0.5, 0.0, 0.4978], ["Ga", 0.6667, 0.3333, 0.4978], ["Ga", 0.8333, 0.6667, 0.4978], ["Ga", 0.8333, 0.1667, 0.4978], ["N", 0.1667, 0.6667, 0.4839], ["N", 0.3333, 1.0, 0.4839], ["N", 0.1667, 0.1667, 0.4839], ["N", 0.3333, 0.5, 0.4839], ["N", 0.5, 0.8333, 0.4839], ["N", 0.5, 0.3333, 0.4839], ["N", 0.6667, 0.6667, 0.4839], ["N", 0.8333, 1.0, 0.4839], ["N", 0.6667, 0.1667, 0.4839], ["N", 0.8333, 0.5, 0.4839], ["N", 0.0, 0.8333, 0.4839], ["N", 1.0, 0.3333, 0.4839], ["Ga", 0.1667, 0.6667, 0.4413], ["Ga", 0.3333, 1.0, 0.4413], ["Ga", 0.1667, 0.1667, 0.4413], ["Ga", 0.3333, 0.5, 0.4413], ["Ga", 0.5, 0.8333, 0.4413], ["Ga", 0.5, 0.3333, 0.4413], ["Ga", 0.6667, 0.6667, 0.4413], ["Ga", 0.8333, 1.0, 0.4413], ["Ga", 0.6667, 0.1667, 0.4413], ["Ga", 0.8333, 0.5, 0.4413], ["Ga", 0.0, 0.8333, 0.4413], ["Ga", 1.0, 0.3333, 0.4413], ["N", 0.0, 0.5, 0.4273], ["N", 0.1667, 0.8333, 0.4273], ["N", 0.0, 0.0, 0.4273], ["N", 0.1667, 0.3333, 0.4273], ["N", 0.3333, 0.6667, 0.4273], ["N", 0.3333, 0.1667, 0.4273], ["N", 0.5, 0.5, 0.4273], ["N", 0.6667, 0.8333, 0.4273], ["N", 0.5, 0.0, 0.4273], ["N", 0.6667, 0.3333, 0.4273], ["N", 0.8333, 0.6667, 0.4273], ["N", 0.8333, 0.1667, 0.4273], ["Ga", 0.0, 0.5, 0.3847], ["Ga", 0.1667, 0.8333, 0.3847], ["Ga", 0.0, 0.0, 0.3847], ["Ga", 0.1667, 0.3333, 0.3847], ["Ga", 0.3333, 0.6667, 0.3847], ["Ga", 0.3333, 0.1667, 0.3847], ["Ga", 0.5, 0.5, 0.3847], ["Ga", 0.6667, 0.8333, 0.3847], ["Ga", 0.5, 0.0, 0.3847], ["Ga", 0.6667, 0.3333, 0.3847], ["Ga", 0.8333, 0.6667, 0.3847], ["Ga", 0.8333, 0.1667, 0.3847], ["N", 0.1667, 0.6667, 0.3708], ["N", 0.3333, 1.0, 0.3708], ["N", 0.1667, 0.1667, 0.3708], ["N", 0.3333, 0.5, 0.3708], ["N", 0.5, 0.8333, 0.3708], ["N", 0.5, 0.3333, 0.3708], ["N", 0.6667, 0.6667, 0.3708], ["N", 0.8333, 1.0, 0.3708], ["N", 0.6667, 0.1667, 0.3708], ["N", 0.8333, 0.5, 0.3708], ["N", 0.0, 0.8333, 0.3708], ["N", 1.0, 0.3333, 0.3708], ["H", 0.3333, 1.0, 0.3486], ["H", 0.1667, 0.1667, 0.3486], ["H", 0.3333, 0.5, 0.3486], ["H", 0.5, 0.8333, 0.3486], ["H", 0.6667, 0.6667, 0.3486], ["H", 0.6667, 0.1667, 0.3486], ["H", 0.8333, 0.5, 0.3486], ["H", 0.0, 0.8333, 0.3486], ["H", 1.0, 0.3333, 0.3486], ["Ga", 0.9995, 0.4984, 0.004], ["Ga", 0.1706, 0.8357, 0.9995], ["Ga", 0.9992, 0.9946, 0.9998], ["Ga", 0.1641, 0.3316, 0.999], ["Ga", 0.3324, 0.6663, 0.0], ["Ga", 0.3333, 0.1669, 0.0012], ["Ga", 0.5026, 0.505, 0.9986], ["Ga", 0.6664, 0.8326, 0.9981], ["Ga", 0.5027, 0.9971, 0.0021], ["Ga", 0.6673, 0.3336, 0.9988], ["Ga", 0.8356, 0.6632, 0.9994], ["Ga", 0.8277, 0.1608, 0.9993], ["N", 0.1685, 0.6679, 0.0142], ["N", 0.3363, 0.0011, 0.0147], ["N", 0.1642, 0.1654, 0.0137], ["N", 0.3315, 0.4981, 0.0133], ["N", 0.4997, 0.8283, 0.0146], ["N", 0.5023, 0.3376, 0.0131], ["N", 0.6704, 0.6683, 0.0128], ["N", 0.8319, 0.9962, 0.0136], ["N", 0.6672, 0.1685, 0.0142], ["N", 0.8316, 0.4978, 0.0151], ["N", 0.001, 0.8301, 0.014], ["N", 0.9966, 0.3273, 0.0139], ["Ga", 0.1679, 0.6679, 0.0567], ["Ga", 0.3336, 1.0, 0.0567], ["Ga", 0.166, 0.1664, 0.0563], ["Ga", 0.3331, 0.4995, 0.056], ["Ga", 0.5004, 0.8322, 0.0567], ["Ga", 0.501, 0.3346, 0.0559], ["Ga", 0.6674, 0.6673, 0.0557], ["Ga", 0.8329, 0.9991, 0.056], ["Ga", 0.6674, 0.1678, 0.0565], ["Ga", 0.8322, 0.4997, 0.0569], ["Ga", 0.0001, 0.8327, 0.0562], ["Ga", 0.9995, 0.3313, 0.0565], ["N", 0.0, 0.5, 0.0705], ["N", 0.1667, 0.8333, 0.0705], ["N", 0.0, 0.0, 0.0705], ["N", 0.1667, 0.3333, 0.0705], ["N", 0.3333, 0.6667, 0.0705], ["N", 0.3333, 0.1667, 0.0705], ["N", 0.5, 0.5, 0.0705], ["N", 0.6667, 0.8333, 0.0705], ["N", 0.5, 0.0, 0.0705], ["N", 0.6667, 0.3333, 0.0705], ["N", 0.8333, 0.6667, 0.0705], ["N", 0.8333, 0.1667, 0.0705], ["Ga", 0.0, 0.5, 0.1131], ["Ga", 0.1667, 0.8333, 0.1131], ["Ga", 0.0, 0.0, 0.1131], ["Ga", 0.1667, 0.3333, 0.1131], ["Ga", 0.3333, 0.6667, 0.1131], ["Ga", 0.3333, 0.1667, 0.1131], ["Ga", 0.5, 0.5, 0.1131], ["Ga", 0.6667, 0.8333, 0.1131], ["Ga", 0.5, 0.0, 0.1131], ["Ga", 0.6667, 0.3333, 0.1131], ["Ga", 0.8333, 0.6667, 0.1131], ["Ga", 0.8333, 0.1667, 0.1131], ["N", 0.1667, 0.6667, 0.127], ["N", 0.3333, 1.0, 0.127], ["N", 0.1667, 0.1667, 0.127], ["N", 0.3333, 0.5, 0.127], ["N", 0.5, 0.8333, 0.127], ["N", 0.5, 0.3333, 0.127], ["N", 0.6667, 0.6667, 0.127], ["N", 0.8333, 1.0, 0.127], ["N", 0.6667, 0.1667, 0.127], ["N", 0.8333, 0.5, 0.127], ["N", 0.0, 0.8333, 0.127], ["N", 1.0, 0.3333, 0.127], ["Ga", 0.1667, 0.6667, 0.1697], ["Ga", 0.3333, 1.0, 0.1697], ["Ga", 0.1667, 0.1667, 0.1697], ["Ga", 0.3333, 0.5, 0.1697], ["Ga", 0.5, 0.8333, 0.1697], ["Ga", 0.5, 0.3333, 0.1697], ["Ga", 0.6667, 0.6667, 0.1697], ["Ga", 0.8333, 1.0, 0.1697], ["Ga", 0.6667, 0.1667, 0.1697], ["Ga", 0.8333, 0.5, 0.1697], ["Ga", 0.0, 0.8333, 0.1697], ["Ga", 1.0, 0.3333, 0.1697], ["N", 0.0, 0.5, 0.1836], ["N", 0.1667, 0.8333, 0.1836], ["N", 0.0, 0.0, 0.1836], ["N", 0.1667, 0.3333, 0.1836], ["N", 0.3333, 0.6667, 0.1836], ["N", 0.3333, 0.1667, 0.1836], ["N", 0.5, 0.5, 0.1836], ["N", 0.6667, 0.8333, 0.1836], ["N", 0.5, 0.0, 0.1836], ["N", 0.6667, 0.3333, 0.1836], ["N", 0.8333, 0.6667, 0.1836], ["N", 0.8333, 0.1667, 0.1836], ["Ga", 0.0, 0.5, 0.2262], ["Ga", 0.1667, 0.8333, 0.2262], ["Ga", 0.0, 0.0, 0.2262], ["Ga", 0.1667, 0.3333, 0.2262], ["Ga", 0.3333, 0.6667, 0.2262], ["Ga", 0.3333, 0.1667, 0.2262], ["Ga", 0.5, 0.5, 0.2262], ["Ga", 0.6667, 0.8333, 0.2262], ["Ga", 0.5, 0.0, 0.2262], ["Ga", 0.6667, 0.3333, 0.2262], ["Ga", 0.8333, 0.6667, 0.2262], ["Ga", 0.8333, 0.1667, 0.2262], ["N", 0.1667, 0.6667, 0.2401], ["N", 0.3333, 1.0, 0.2401], ["N", 0.1667, 0.1667, 0.2401], ["N", 0.3333, 0.5, 0.2401], ["N", 0.5, 0.8333, 0.2401], ["N", 0.5, 0.3333, 0.2401], ["N", 0.6667, 0.6667, 0.2401], ["N", 0.8333, 1.0, 0.2401], ["N", 0.6667, 0.1667, 0.2401], ["N", 0.8333, 0.5, 0.2401], ["N", 0.0, 0.8333, 0.2401], ["N", 1.0, 0.3333, 0.2401], ["H", 0.3333, 1.0, 0.2624], ["H", 0.1667, 0.1667, 0.2624], ["H", 0.3333, 0.5, 0.2624], ["H", 0.5, 0.8333, 0.2624], ["H", 0.6667, 0.6667, 0.2624], ["H", 0.6667, 0.1667, 0.2624], ["H", 0.8333, 0.5, 0.2624], ["H", 0.0, 0.8333, 0.2624], ["H", 1.0, 0.3333, 0.2624], ["O", 0.8025, 0.0394, 0.9042], ["O", 0.3571, 0.7461, 0.787], ["O", 0.8651, 0.7913, 0.765], ["O", 0.6379, 0.8251, 0.9577], ["O", 0.5665, 0.7033, 0.83], ["Y", 0.3147, 0.2652, 0.7355], ["O", 0.2942, 0.0906, 0.7095], ["O", 0.1792, 0.3433, 0.6515], ["O", 0.85, 0.3453, 0.8116], ["O", 0.1663, 0.2363, 0.9033], ["O", 0.8498, 0.2138, 0.6509], ["O", 0.5937, 0.2972, 0.6502], ["Y", 0.7298, 0.1194, 0.8036], ["Ti", 0.518, 0.304, 0.7871], ["O", 0.0072, 0.8849, 0.6998], ["Ti", 0.6535, 0.9983, 0.9335], ["Y", 0.1113, 0.1325, 0.8001], ["O", 0.8533, 0.0466, 0.7008], ["O", 0.0058, 0.9438, 0.8927], ["O", 0.2019, 0.817, 0.654], ["Y", 0.7005, 0.5825, 0.7469], ["O", 0.5185, 0.9898, 0.9627], ["O", 0.2982, 0.135, 0.6505], ["Ti", 0.8722, 0.3189, 0.8756], ["O", 0.714, 0.0859, 0.757], ["Y", 0.9235, 0.0437, 0.8651], ["Y", 0.1009, 0.9092, 0.7432], ["O", 0.4183, 0.2233, 0.9029], ["O", 0.4448, 0.8786, 0.7069], ["Ti", 0.3502, 0.8013, 0.6708], ["O", 0.8075, 0.122, 0.9596], ["O", 0.8254, 0.5422, 0.7118], ["O", 0.4985, 0.5326, 0.9585], ["O", 0.6998, 0.1795, 0.8614], ["O", 0.0777, 0.7031, 0.7283], ["Y", 0.019, 0.8223, 0.9321], ["O", 0.5732, 0.0805, 0.9116], ["O", 0.8407, 0.5146, 0.7713], ["O", 0.5484, 0.9366, 0.8244], ["O", 0.9906, 0.5211, 0.6526], ["O", 0.6705, 0.8803, 0.6515], ["Y", 0.4992, 0.9552, 0.8715], ["Ti", 0.841, 0.4964, 0.8219], ["Ti", 0.5835, 0.5509, 0.8255], ["O", 0.8333, 0.6775, 0.6535], ["O", 0.7924, 0.6547, 0.8245], ["Ti", 0.9054, 0.8174, 0.8031], ["O", 0.2355, 0.8937, 0.8983], ["O", 0.0302, 0.6141, 0.8239], ["O", 0.63, 0.385, 0.8213], ["O", 0.4466, 0.3465, 0.6933], ["O", 0.9764, 0.6212, 0.9125], ["O", 0.0983, 0.9119, 0.8], ["Y", 0.9338, 0.1746, 0.7403], ["O", 0.155, 0.3317, 0.958], ["Y", 0.1214, 0.1096, 0.6794], ["Y", 0.5666, 0.2874, 0.8655], ["Y", 0.0139, 0.6996, 0.6809], ["O", 0.9896, 0.23, 0.7881], ["Y", 0.2292, 0.0773, 0.8785], ["O", 0.2795, 0.5198, 0.8254], ["O", 0.5812, 0.172, 0.6984], ["O", 0.8566, 0.6456, 0.9595], ["O", 0.3569, 0.5279, 0.9112], ["O", 0.8967, 0.3479, 0.9148], ["O", 0.3753, 0.6804, 0.6482], ["O", 0.6948, 0.3585, 0.9587], ["O", 0.3999, 0.0805, 0.849], ["Y", 0.7984, 0.8396, 0.6809], ["Ti", 0.4766, 0.6786, 0.9372], ["O", 0.6313, 0.6394, 0.7064], ["Y", 0.1442, 0.4996, 0.9297], ["Ti", 0.407, 0.7152, 0.8218], ["Y", 0.3636, 0.5044, 0.6779], ["O", 0.8863, 0.9597, 0.8184], ["O", 0.3317, 0.2275, 0.786], ["Y", 0.5225, 0.0812, 0.7407], ["O", 0.1913, 0.8601, 0.9601], ["O", 0.3131, 0.7775, 0.8468], ["Ti", 0.9434, 0.5119, 0.7405], ["O", 0.9993, 0.4969, 0.9638], ["O", 0.4724, 0.435, 0.8548], ["Y", 0.6648, 0.4901, 0.6759], ["O", 0.0979, 0.1045, 0.7503], ["O", 0.8283, 0.459, 0.8631], ["O", 0.9855, 0.2681, 0.8569], ["O", 0.3275, 0.6605, 0.9585], ["Y", 0.0238, 0.376, 0.6776], ["O", 0.9717, 0.9855, 0.6488], ["O", 0.5212, 0.8233, 0.9099], ["Y", 0.3468, 0.9471, 0.8067], ["Y", 0.2403, 0.3971, 0.867], ["Y", 0.3811, 0.0315, 0.9368], ["Y", 0.2788, 0.7206, 0.7401], ["Y", 0.1024, 0.6812, 0.8709], ["O", 0.5475, 0.5059, 0.7862], ["Y", 0.0791, 0.4501, 0.803], ["O", 0.1779, 0.3151, 0.7084], ["O", 0.5215, 0.5259, 0.6484], ["O", 0.1028, 0.5236, 0.7595], ["Y", 0.6801, 0.06, 0.6762], ["O", 0.3409, 0.1767, 0.9617], ["O", 0.9932, 0.9771, 0.9598], ["Ti", 0.8586, 0.4867, 0.9418], ["O", 0.3081, 0.9285, 0.7579], ["O", 0.1522, 0.1672, 0.846], ["O", 0.9172, 0.3516, 0.7202], ["O", 0.1304, 0.5137, 0.882], ["Ti", 0.442, 0.1869, 0.6784], ["O", 0.5469, 0.3235, 0.7482], ["O", 0.536, 0.1421, 0.79], ["Y", 0.984, 0.1324, 0.9343], ["O", 0.2378, 0.6182, 0.695], ["O", 0.477, 0.9773, 0.6513], ["Y", 0.355, 0.3399, 0.9333]]}, "structure_after_r2scan": {"lattice_angstrom": [[9.567, 5.524, 0.0], [-9.567, 5.524, 0.0], [0.0, 0.0, 45.926]], "sites_fractional": [["Ga", 0.9957, 0.5017, 0.612], ["Ga", 0.1721, 0.8328, 0.6122], ["Ga", 0.9943, 0.9976, 0.61], ["Ga", 0.1676, 0.3341, 0.6104], ["Ga", 0.3361, 0.6659, 0.6082], ["Ga", 0.3278, 0.1644, 0.6106], ["Ga", 0.5021, 0.5041, 0.6092], ["Ga", 0.6651, 0.8399, 0.6123], ["Ga", 0.4963, 0.9962, 0.6107], ["Ga", 0.654, 0.325, 0.6115], ["Ga", 0.8322, 0.6693, 0.6118], ["Ga", 0.8361, 0.1717, 0.611], ["N", 0.1659, 0.6654, 0.5972], ["N", 0.332, 0.9997, 0.5971], ["N", 0.1627, 0.1652, 0.5968], ["N", 0.3331, 0.4987, 0.5958], ["N", 0.5, 0.8346, 0.5957], ["N", 0.4932, 0.3315, 0.5963], ["N", 0.6702, 0.6749, 0.5971], ["N", 0.8313, 0.0036, 0.5964], ["N", 0.6637, 0.1646, 0.5976], ["N", 0.8248, 0.4965, 0.5985], ["N", 0.0036, 0.8314, 0.5981], ["N", 0.002, 0.3386, 0.5972], ["Ga", 0.1661, 0.6665, 0.5546], ["Ga", 0.3331, 0.9997, 0.5545], ["Ga", 0.1662, 0.1666, 0.5544], ["Ga", 0.3331, 0.4994, 0.5538], ["Ga", 0.5011, 0.8341, 0.554], ["Ga", 0.499, 0.3329, 0.5542], ["Ga", 0.6679, 0.6688, 0.5547], ["Ga", 0.8325, 0.0004, 0.5545], ["Ga", 0.6663, 0.1663, 0.5548], ["Ga", 0.8318, 0.4994, 0.5552], ["Ga", 0.0008, 0.8328, 0.555], ["Ga", 0.0004, 0.3342, 0.5547], ["N", 0.0, 0.5, 0.5404], ["N", 0.1667, 0.8333, 0.5404], ["N", 0.0, 0.0, 0.5404], ["N", 0.1667, 0.3333, 0.5404], ["N", 0.3333, 0.6667, 0.5404], ["N", 0.3333, 0.1667, 0.5404], ["N", 0.5, 0.5, 0.5404], ["N", 0.6667, 0.8333, 0.5404], ["N", 0.5, 0.0, 0.5404], ["N", 0.6667, 0.3333, 0.5404], ["N", 0.8333, 0.6667, 0.5404], ["N", 0.8333, 0.1667, 0.5404], ["Ga", 0.0, 0.5, 0.4978], ["Ga", 0.1667, 0.8333, 0.4978], ["Ga", 0.0, 0.0, 0.4978], ["Ga", 0.1667, 0.3333, 0.4978], ["Ga", 0.3333, 0.6667, 0.4978], ["Ga", 0.3333, 0.1667, 0.4978], ["Ga", 0.5, 0.5, 0.4978], ["Ga", 0.6667, 0.8333, 0.4978], ["Ga", 0.5, 0.0, 0.4978], ["Ga", 0.6667, 0.3333, 0.4978], ["Ga", 0.8333, 0.6667, 0.4978], ["Ga", 0.8333, 0.1667, 0.4978], ["N", 0.1667, 0.6667, 0.4839], ["N", 0.3333, 1.0, 0.4839], ["N", 0.1667, 0.1667, 0.4839], ["N", 0.3333, 0.5, 0.4839], ["N", 0.5, 0.8333, 0.4839], ["N", 0.5, 0.3333, 0.4839], ["N", 0.6667, 0.6667, 0.4839], ["N", 0.8333, 1.0, 0.4839], ["N", 0.6667, 0.1667, 0.4839], ["N", 0.8333, 0.5, 0.4839], ["N", 0.0, 0.8333, 0.4839], ["N", 1.0, 0.3333, 0.4839], ["Ga", 0.1667, 0.6667, 0.4413], ["Ga", 0.3333, 1.0, 0.4413], ["Ga", 0.1667, 0.1667, 0.4413], ["Ga", 0.3333, 0.5, 0.4413], ["Ga", 0.5, 0.8333, 0.4413], ["Ga", 0.5, 0.3333, 0.4413], ["Ga", 0.6667, 0.6667, 0.4413], ["Ga", 0.8333, 1.0, 0.4413], ["Ga", 0.6667, 0.1667, 0.4413], ["Ga", 0.8333, 0.5, 0.4413], ["Ga", 0.0, 0.8333, 0.4413], ["Ga", 1.0, 0.3333, 0.4413], ["N", 0.0, 0.5, 0.4273], ["N", 0.1667, 0.8333, 0.4273], ["N", 0.0, 0.0, 0.4273], ["N", 0.1667, 0.3333, 0.4273], ["N", 0.3333, 0.6667, 0.4273], ["N", 0.3333, 0.1667, 0.4273], ["N", 0.5, 0.5, 0.4273], ["N", 0.6667, 0.8333, 0.4273], ["N", 0.5, 0.0, 0.4273], ["N", 0.6667, 0.3333, 0.4273], ["N", 0.8333, 0.6667, 0.4273], ["N", 0.8333, 0.1667, 0.4273], ["Ga", 0.0, 0.5, 0.3847], ["Ga", 0.1667, 0.8333, 0.3847], ["Ga", 0.0, 0.0, 0.3847], ["Ga", 0.1667, 0.3333, 0.3847], ["Ga", 0.3333, 0.6667, 0.3847], ["Ga", 0.3333, 0.1667, 0.3847], ["Ga", 0.5, 0.5, 0.3847], ["Ga", 0.6667, 0.8333, 0.3847], ["Ga", 0.5, 0.0, 0.3847], ["Ga", 0.6667, 0.3333, 0.3847], ["Ga", 0.8333, 0.6667, 0.3847], ["Ga", 0.8333, 0.1667, 0.3847], ["N", 0.1667, 0.6667, 0.3708], ["N", 0.3333, 1.0, 0.3708], ["N", 0.1667, 0.1667, 0.3708], ["N", 0.3333, 0.5, 0.3708], ["N", 0.5, 0.8333, 0.3708], ["N", 0.5, 0.3333, 0.3708], ["N", 0.6667, 0.6667, 0.3708], ["N", 0.8333, 1.0, 0.3708], ["N", 0.6667, 0.1667, 0.3708], ["N", 0.8333, 0.5, 0.3708], ["N", 0.0, 0.8333, 0.3708], ["N", 1.0, 0.3333, 0.3708], ["H", 0.3333, 1.0, 0.3486], ["H", 0.1667, 0.1667, 0.3486], ["H", 0.3333, 0.5, 0.3486], ["H", 0.5, 0.8333, 0.3486], ["H", 0.6667, 0.6667, 0.3486], ["H", 0.6667, 0.1667, 0.3486], ["H", 0.8333, 0.5, 0.3486], ["H", 0.0, 0.8333, 0.3486], ["H", 1.0, 0.3333, 0.3486], ["Ga", 0.0021, 0.5011, 0.0033], ["Ga", 0.1713, 0.8359, 0.9994], ["Ga", 0.0011, 0.9957, 0.0001], ["Ga", 0.1667, 0.3309, 0.9998], ["Ga", 0.335, 0.6672, 0.0006], ["Ga", 0.3355, 0.1675, 0.0015], ["Ga", 0.5055, 0.5065, 0.9997], ["Ga", 0.6697, 0.8346, 0.9984], ["Ga", 0.504, 0.9988, 0.0024], ["Ga", 0.6703, 0.3362, 0.9982], ["Ga", 0.8377, 0.6645, 0.9995], ["Ga", 0.8301, 0.1616, 0.9988], ["N", 0.1711, 0.6694, 0.0143], ["N", 0.3378, 0.0013, 0.0146], ["N", 0.1666, 0.1653, 0.0141], ["N", 0.3337, 0.499, 0.0137], ["N", 0.5025, 0.8307, 0.0144], ["N", 0.5049, 0.3384, 0.0132], ["N", 0.6731, 0.6706, 0.0132], ["N", 0.8344, 0.9985, 0.0137], ["N", 0.6694, 0.1698, 0.0136], ["N", 0.8339, 0.4985, 0.015], ["N", 0.003, 0.8312, 0.0141], ["N", 0.9986, 0.3292, 0.0134], ["Ga", 0.1679, 0.6681, 0.0568], ["Ga", 0.3335, 0.9999, 0.0568], ["Ga", 0.1662, 0.1663, 0.0565], ["Ga", 0.3333, 0.4997, 0.0563], ["Ga", 0.5006, 0.8326, 0.0567], ["Ga", 0.5015, 0.3346, 0.056], ["Ga", 0.6681, 0.6678, 0.056], ["Ga", 0.8332, 0.9995, 0.0561], ["Ga", 0.6678, 0.1682, 0.0563], ["Ga", 0.8325, 0.4998, 0.0568], ["Ga", 0.0003, 0.8328, 0.0563], ["Ga", 0.9994, 0.3317, 0.0563], ["N", 0.0, 0.5, 0.0705], ["N", 0.1667, 0.8333, 0.0705], ["N", 0.0, 0.0, 0.0705], ["N", 0.1667, 0.3333, 0.0705], ["N", 0.3333, 0.6667, 0.0705], ["N", 0.3333, 0.1667, 0.0705], ["N", 0.5, 0.5, 0.0705], ["N", 0.6667, 0.8333, 0.0705], ["N", 0.5, 0.0, 0.0705], ["N", 0.6667, 0.3333, 0.0705], ["N", 0.8333, 0.6667, 0.0705], ["N", 0.8333, 0.1667, 0.0705], ["Ga", 0.0, 0.5, 0.1131], ["Ga", 0.1667, 0.8333, 0.1131], ["Ga", 0.0, 0.0, 0.1131], ["Ga", 0.1667, 0.3333, 0.1131], ["Ga", 0.3333, 0.6667, 0.1131], ["Ga", 0.3333, 0.1667, 0.1131], ["Ga", 0.5, 0.5, 0.1131], ["Ga", 0.6667, 0.8333, 0.1131], ["Ga", 0.5, 0.0, 0.1131], ["Ga", 0.6667, 0.3333, 0.1131], ["Ga", 0.8333, 0.6667, 0.1131], ["Ga", 0.8333, 0.1667, 0.1131], ["N", 0.1667, 0.6667, 0.127], ["N", 0.3333, 1.0, 0.127], ["N", 0.1667, 0.1667, 0.127], ["N", 0.3333, 0.5, 0.127], ["N", 0.5, 0.8333, 0.127], ["N", 0.5, 0.3333, 0.127], ["N", 0.6667, 0.6667, 0.127], ["N", 0.8333, 1.0, 0.127], ["N", 0.6667, 0.1667, 0.127], ["N", 0.8333, 0.5, 0.127], ["N", 0.0, 0.8333, 0.127], ["N", 1.0, 0.3333, 0.127], ["Ga", 0.1667, 0.6667, 0.1697], ["Ga", 0.3333, 1.0, 0.1697], ["Ga", 0.1667, 0.1667, 0.1697], ["Ga", 0.3333, 0.5, 0.1697], ["Ga", 0.5, 0.8333, 0.1697], ["Ga", 0.5, 0.3333, 0.1697], ["Ga", 0.6667, 0.6667, 0.1697], ["Ga", 0.8333, 1.0, 0.1697], ["Ga", 0.6667, 0.1667, 0.1697], ["Ga", 0.8333, 0.5, 0.1697], ["Ga", 0.0, 0.8333, 0.1697], ["Ga", 1.0, 0.3333, 0.1697], ["N", 0.0, 0.5, 0.1836], ["N", 0.1667, 0.8333, 0.1836], ["N", 0.0, 0.0, 0.1836], ["N", 0.1667, 0.3333, 0.1836], ["N", 0.3333, 0.6667, 0.1836], ["N", 0.3333, 0.1667, 0.1836], ["N", 0.5, 0.5, 0.1836], ["N", 0.6667, 0.8333, 0.1836], ["N", 0.5, 0.0, 0.1836], ["N", 0.6667, 0.3333, 0.1836], ["N", 0.8333, 0.6667, 0.1836], ["N", 0.8333, 0.1667, 0.1836], ["Ga", 0.0, 0.5, 0.2262], ["Ga", 0.1667, 0.8333, 0.2262], ["Ga", 0.0, 0.0, 0.2262], ["Ga", 0.1667, 0.3333, 0.2262], ["Ga", 0.3333, 0.6667, 0.2262], ["Ga", 0.3333, 0.1667, 0.2262], ["Ga", 0.5, 0.5, 0.2262], ["Ga", 0.6667, 0.8333, 0.2262], ["Ga", 0.5, 0.0, 0.2262], ["Ga", 0.6667, 0.3333, 0.2262], ["Ga", 0.8333, 0.6667, 0.2262], ["Ga", 0.8333, 0.1667, 0.2262], ["N", 0.1667, 0.6667, 0.2401], ["N", 0.3333, 1.0, 0.2401], ["N", 0.1667, 0.1667, 0.2401], ["N", 0.3333, 0.5, 0.2401], ["N", 0.5, 0.8333, 0.2401], ["N", 0.5, 0.3333, 0.2401], ["N", 0.6667, 0.6667, 0.2401], ["N", 0.8333, 1.0, 0.2401], ["N", 0.6667, 0.1667, 0.2401], ["N", 0.8333, 0.5, 0.2401], ["N", 0.0, 0.8333, 0.2401], ["N", 1.0, 0.3333, 0.2401], ["H", 0.3333, 1.0, 0.2624], ["H", 0.1667, 0.1667, 0.2624], ["H", 0.3333, 0.5, 0.2624], ["H", 0.5, 0.8333, 0.2624], ["H", 0.6667, 0.6667, 0.2624], ["H", 0.6667, 0.1667, 0.2624], ["H", 0.8333, 0.5, 0.2624], ["H", 0.0, 0.8333, 0.2624], ["H", 1.0, 0.3333, 0.2624], ["O", 0.8099, 0.0778, 0.9011], ["O", 0.338, 0.7259, 0.7865], ["O", 0.8633, 0.7727, 0.7669], ["O", 0.6449, 0.8326, 0.9579], ["O", 0.547, 0.6812, 0.8319], ["Y", 0.309, 0.257, 0.7361], ["O", 0.2916, 0.0855, 0.7099], ["O", 0.1779, 0.339, 0.6509], ["O", 0.8336, 0.3355, 0.8122], ["O", 0.1758, 0.2483, 0.9043], ["O", 0.8457, 0.2057, 0.6505], ["O", 0.5934, 0.2928, 0.6505], ["Y", 0.7142, 0.1089, 0.8042], ["Ti", 0.5089, 0.2924, 0.788], ["O", 0.0059, 0.8781, 0.6999], ["Ti", 0.6468, 0.0001, 0.935], ["Y", 0.0997, 0.1175, 0.8001], ["O", 0.8501, 0.0396, 0.7014], ["O", 0.9953, 0.9624, 0.8965], ["O", 0.1998, 0.8119, 0.6535], ["Y", 0.6966, 0.5671, 0.7469], ["O", 0.518, 0.9938, 0.9623], ["O", 0.2977, 0.1315, 0.6507], ["Ti", 0.8351, 0.2545, 0.8834], ["O", 0.7054, 0.0786, 0.7569], ["Y", 0.9169, 0.0413, 0.8633], ["Y", 0.0937, 0.8965, 0.7435], ["O", 0.4068, 0.2092, 0.9039], ["O", 0.4372, 0.8699, 0.707], ["Ti", 0.3482, 0.7966, 0.6706], ["O", 0.8087, 0.1214, 0.9588], ["O", 0.8227, 0.5337, 0.7099], ["O", 0.5057, 0.5353, 0.9597], ["O", 0.6807, 0.1392, 0.8564], ["O", 0.0731, 0.6932, 0.7276], ["Y", 0.0137, 0.8214, 0.9323], ["O", 0.5724, 0.0842, 0.9097], ["O", 0.8337, 0.4952, 0.7676], ["O", 0.5336, 0.9137, 0.8223], ["O", 0.9899, 0.5152, 0.6522], ["O", 0.6705, 0.876, 0.6518], ["Y", 0.4965, 0.9389, 0.8702], ["Ti", 0.8204, 0.4684, 0.8311], ["Ti", 0.5745, 0.5357, 0.8269], ["O", 0.8323, 0.6737, 0.653], ["O", 0.7818, 0.6346, 0.8277], ["Ti", 0.9028, 0.7948, 0.805], ["O", 0.2128, 0.888, 0.8995], ["O", 0.0099, 0.5944, 0.8295], ["O", 0.6163, 0.3676, 0.8232], ["O", 0.445, 0.3418, 0.694], ["O", 0.9501, 0.6197, 0.9099], ["O", 0.096, 0.8975, 0.8019], ["Y", 0.925, 0.1665, 0.7409], ["O", 0.1609, 0.3243, 0.9589], ["Y", 0.1197, 0.102, 0.6799], ["Y", 0.5518, 0.2611, 0.8669], ["Y", 0.0109, 0.692, 0.6804], ["O", 0.9749, 0.2154, 0.7902], ["Y", 0.2189, 0.0752, 0.8789], ["O", 0.2585, 0.5063, 0.8254], ["O", 0.5749, 0.1627, 0.6987], ["O", 0.8584, 0.6472, 0.96], ["O", 0.378, 0.5328, 0.912], ["O", 0.9103, 0.3567, 0.9173], ["O", 0.3716, 0.6746, 0.648], ["O", 0.6982, 0.3605, 0.9581], ["O", 0.383, 0.061, 0.8499], ["Y", 0.7973, 0.8345, 0.6813], ["Ti", 0.4842, 0.6772, 0.938], ["O", 0.633, 0.6341, 0.7069], ["Y", 0.152, 0.4915, 0.9323], ["Ti", 0.3933, 0.7014, 0.8212], ["Y", 0.3579, 0.4968, 0.6779], ["O", 0.8818, 0.9373, 0.819], ["O", 0.3227, 0.2176, 0.7867], ["Y", 0.5129, 0.0711, 0.741], ["O", 0.1891, 0.858, 0.96], ["O", 0.3036, 0.7699, 0.8459], ["Ti", 0.9368, 0.4975, 0.7381], ["O", 0.0108, 0.5126, 0.9632], ["O", 0.4581, 0.4152, 0.8556], ["Y", 0.6614, 0.4873, 0.6755], ["O", 0.0897, 0.0938, 0.7509], ["O", 0.7891, 0.405, 0.8689], ["O", 0.9753, 0.2709, 0.8616], ["O", 0.3346, 0.6597, 0.9591], ["Y", 0.0202, 0.3667, 0.6767], ["O", 0.9708, 0.9821, 0.649], ["O", 0.5328, 0.8306, 0.9105], ["Y", 0.3329, 0.9318, 0.807], ["Y", 0.2438, 0.4028, 0.8679], ["Y", 0.3735, 0.0272, 0.9359], ["Y", 0.2704, 0.7071, 0.7396], ["Y", 0.1051, 0.6761, 0.8736], ["O", 0.5452, 0.4959, 0.7872], ["Y", 0.0598, 0.4425, 0.8026], ["O", 0.1758, 0.3062, 0.708], ["O", 0.5166, 0.5207, 0.6483], ["O", 0.094, 0.5042, 0.758], ["Y", 0.6788, 0.0553, 0.6768], ["O", 0.3439, 0.1742, 0.9619], ["O", 0.995, 0.979, 0.9603], ["Ti", 0.8625, 0.4892, 0.9409], ["O", 0.2985, 0.9156, 0.7579], ["O", 0.1349, 0.1585, 0.8464], ["O", 0.9066, 0.3345, 0.718], ["O", 0.1671, 0.5376, 0.8868], ["Ti", 0.4405, 0.1835, 0.6789], ["O", 0.5377, 0.3125, 0.7489], ["O", 0.5232, 0.1285, 0.7904], ["Y", 0.9886, 0.1298, 0.9332], ["O", 0.2334, 0.6077, 0.6945], ["O", 0.4764, 0.9706, 0.6511], ["Y", 0.3637, 0.3411, 0.9341]]}, "definitions": "The barrier for holes is the channel's valence edge less the insulator's, and that for electrons is the insulator's conduction edge less the channel's. By our own rule, the glass's valence edge passes over one filled level for every 20 anions, which in oxides usually puts it 0.2 to 0.7 eV under the highest, and with nitrogen can put it further. Its conduction edge passes over up to as many empty levels that are spread over fewer than ten atoms.", "run_times": ["r²SCAN and HSE06 on the channel's crystal (4 atoms): 11 s on 16 vCPUs (Intel Xeon).", "melt, quench and vibrations of the glass with PET-MAD, 6 runs (98 atoms): 1,587 to 1,662 s each on 4 vCPUs (AMD EPYC).", "r²SCAN relaxation of the glass in the DFT code, 6 runs (98 atoms): 84 to 285 s each on 16 vCPUs (AMD EPYC).", "levels of the glass in the DFT code, once with HSE06 and twice with dielectric-dependent PBE0, 6 runs (98 atoms): 215 to 351 s each on 16 vCPUs (AMD EPYC).", "melt and quench of the insulator on the channel with PET-MAD, 10 runs (283 atoms): 830 to 1,742 s each on 16 vCPUs (AMD EPYC, Intel Xeon).", "r²SCAN relaxation of the stack in the DFT code, 10 runs (373 atoms): 442 to 1,007 s each on 16 vCPUs (AMD EPYC, Intel Xeon)."]}